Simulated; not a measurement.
{"property": "hyperfine couplings of a paramagnetic defect, as ESR and ENDOR would see them", "host": "rock-salt MgO", "formula": "MgO", "defect": "Rh on a site of Mg", "symbol": "Rh_Mg", "charge": 0, "spin_S": "1/2", "method": "Every coupling is calculated by DFT, and not measured, in the plane-wave PAW program VASP 6.6.1 (a patched build), with the tensors as in Szász, Hornos, Marsman and Gali (Phys. Rev. B 88, 075202). Each is under its method's name: the screened hybrid HSE06; DD-PBE0, an unscreened hybrid with a share of 1/ε∞ = 0.333 of exact exchange (with ε∞ from r²SCAN in our DFT code); the meta-GGA r²SCAN; or the GGA PBEsol. With less exact exchange a trapped carrier tends to spread further. The cell has 160 sites, on r²SCAN's lattice from our DFT code, with the Γ point alone, a cutoff of 405 eV and the PAW files Mg_pv, O and Rh_sv_GW. The starting structure and the spin came from an earlier search over sites, shapes and spins, in r²SCAN and HSE06 in our DFT code. HSE06 relaxed it at that spin, aiming at forces under 0.05 eV/Å. Each method was then made self-consistent at that one structure and spin, from HSE06's orbitals. The contact term includes VASP's perturbative term for the core's polarisation at O and Rh, which VASP finds with a GGA's potential in every method. It leaves out the frozen core's polarisation at Mg. The calculation is scalar-relativistic, with no spin–orbit coupling, and so has no g shift and no orbital term. It has no vibrations either. Nuclear spins, moments and abundances are from EasySpin's table, after Stone (IAEA INDC(NDS)-0658 and 0650).", "lab_check": "For transition-metal guests' own nuclei, the method missed its check against 28 measured couplings: HSE06's median error in a coupling's size was 39%, with 8 within 30%. DD-PBE0's was 39%, r²SCAN's 51% and PBEsol's 48%. Even the 16 d³ and d⁵ ions of V to Fe, which have little orbital moment, were all too small in size in HSE06, by 30 to 57%. The 5 d⁷ and d⁸ ions of Co, Ni and Cu, whose orbital term is left out, were all too large, by 15 to 216%. For nuclei other than transition-metal guests' own, the method passed its check against 73 measured couplings of 45 centres: HSE06's median error in a coupling's size was 7%, with 65 within 30%. DD-PBE0's was 7%, r²SCAN's 10% and PBEsol's 19%. HSE06's median error in 16 measured quadrupole couplings' sizes was 8%, and 58 of 71 centres had the point group of their source's model. Signs weren't checked, and many of the measured values were read from abstracts or from others' tables. Another 8 measured centres have no finished calculation.", "known_error": "In tests in HSE06 on a few centres, the largest coupling of the atom with the most spin changed by up to 7% in a cell twice as large (5 centres, in SiC, AlN, Si₃N₄ and HfO₂), by up to 3% with a higher cutoff and finer grids (9 centres), and by under 1% when relaxed further (10). In the first two of those tests, weaker couplings changed by up to 11% and 6%. All of those were at the Γ point. For five more centres in smaller cells of InGaZnO₄, In₂O₃ and ZnO, three of them at a mean-value point, the higher cutoff and finer grids changed none by over 4%. In narrower gaps the spin reaches further, and the errors are larger: for Se⁺ in Si, in PBEsol, 512 sites on a mesh changed the nearest Si's coupling by about 20%, and a weaker one by over a factor of two. Each PAW file was tested on a few small radicals or free ions, against all-electron X2C in PySCF in the same functional, with the coupling's operator by our own code. Each isotope below has VASP's error in a for the worst test with s-like spin, and for the worst with pure p or d spin, whose a comes from polarisation alone, where there was such a test. Those errors are percentages of the all-electron HSE06 value, and a positive one lies on the side away from zero. With p or d spin, much of r²SCAN's and PBEsol's difference from HSE06 in a is this error in the core's treatment, so b and the atoms' spins compare the functionals more fairly. The field gradients weren't tested in that way. Quadrupole couplings of B, Zn, Ga, Ge and In may be somewhat off. Searching 47 defects again, with three times the random moves, found a state that was over 0.1 eV lower at 5 of their 154 stable charges (3%), all in oxides.", "definitions": "Couplings are for H = S·A·I, with the state's whole spin S, and include the sign of the isotope's magnetic moment. The isotropic part a is the contact term. The axial part b is half of the dipolar principal value of largest size, so an axial tensor has a + 2b along its axis and a − b across it. At g = 2, 28.0 MHz splits a line by 1 mT. Vzz is the electric field gradient's principal value of largest size, and η is |Vxx − Vyy|/|Vzz|. In the methods other than HSE06, b and Vzz are from the principal values whose axes lie nearest to HSE06's. An atom's spin is the net spin, in electrons, of all the space that is nearer to it than to any other atom, so a vacancy's is shared among its neighbours. The parts by angular momentum are those within its PAW sphere, which misses much of a diffuse orbital and can take in some of a neighbour's. Places are in Å from the defect's middle. They and the axes are in the Cartesian frame of the primitive cell below. A small v is a vacancy.", "notes": ["Spin lies in the d shell of Rh. Except in high-spin d⁵ and octahedral d³, the missing orbital term can change its couplings by up to a factor of three, or even their sign."], "structure_in_HSE06": {"in_words": "One Rh lies on a 6-fold site of Mg, with 6 O at 2.12 to 2.28 Å.", "atoms_as_element_x_y_z_spin": ["Rh 0.00 0.00 0.00 0.78", "O 0.00 2.12 0.00 0.01", "O 0.00 -2.12 0.00 0.01", "O -2.12 0.00 0.00 0.01", "O 2.12 0.00 0.00 0.01", "O 0.00 0.00 -2.28 0.09", "O 0.00 0.00 2.28 0.09"]}, "spin_on_all_atoms_by_element": {"HSE06": {"Mg": 0.01, "O": 0.21, "Rh": 0.78}, "DD-PBE0": {"Mg": 0.0, "O": 0.2, "Rh": 0.79}, "r²SCAN": {"Mg": 0.01, "O": 0.21, "Rh": 0.78}, "PBEsol": {"Mg": 0.02, "O": 0.26, "Rh": 0.72}}, "isotopes": {"¹⁰³Rh": {"I": "1/2", "γ/2π_MHz/T": -1.348, "natural_abundance_percent": 100.0, "tests_on_radicals": {"with pure d spin": {"all_electron_a_in_HSE06_MHz": 95.3, "VASP's_error_percent": {"HSE06": 2, "r²SCAN": 7, "PBEsol": 1}}}}, "¹⁷O": {"I": "5/2", "γ/2π_MHz/T": -5.774, "Q_barn": -0.0256, "natural_abundance_percent": 0.038, "tests_on_radicals": {"with s-like spin": {"all_electron_a_in_HSE06_MHz": -275, "VASP's_error_percent": {"HSE06": 3, "r²SCAN": 15, "PBEsol": 6}}, "with pure p spin": {"all_electron_a_in_HSE06_MHz": -58.8, "VASP's_error_percent": {"HSE06": 5, "r²SCAN": 69, "PBEsol": 19}}, "VASP's_error_in_b_in_HSE06_percent": 2}}, "²⁵Mg": {"I": "5/2", "γ/2π_MHz/T": -2.608, "Q_barn": 0.199, "natural_abundance_percent": 10.0, "tests_on_radicals": {"with s-like spin": {"all_electron_a_in_HSE06_MHz": -177, "VASP's_error_percent": {"HSE06": 0, "r²SCAN": -6, "PBEsol": 0}}, "VASP's_error_in_b_in_HSE06_percent": 1}}}, "about_the_shells": "No symmetry was imposed on the runs. The approximate point group has those of the crystal's operations that keep the nearby atoms within 0.07 Å (0.2 Å in a flexible network, if its bonds match), and the main spins and their couplings within 15%, in HSE06 or on a mesh if one was run. Spins and tensors are averaged over it, since the supercell and its k-point often have less symmetry than the defect. Where they split like nuclei by more than that, the group found is too low. A shell is the nuclei of one element that lie about as far from the defect's middle and whose principal values match within about 5% of the largest, by symmetry or by chance. Its values are their mean, and its place, neighbours and axis are those of one of them. Only the defect's own atoms, those with the most spin and the most strongly coupled are given, and none that lies nearly as close to the defect's image in the next cell. The values are for one frozen structure, whose spin can be gathered on fewer atoms than ESR finds. A real centre that hops or tunnels between like distortions shows their average, and one on another of the host's sites may differ.", "approximate_point_group": "D4h", "shells": [{"nucleus": "¹⁰³Rh", "count": 1, "role": "the defect's own and the one with the most spin in HSE06", "place_Å": "0.00 0.00 0.00", "neighbours": "6 O at 2.12 to 2.28 Å", "spin_on_each_atom": {"HSE06": 0.78, "DD-PBE0": 0.794, "r²SCAN": 0.778, "PBEsol": 0.721}, "spin_in_its_sphere_in_HSE06": {"s": 0.003, "p": -0.001, "d": 0.774}, "isotropic_a_MHz": {"HSE06": 48.1, "DD-PBE0": 56.1, "r²SCAN": 61.9, "PBEsol": 24.7}, "core's_part_of_a_in_HSE06_MHz": 16.0, "axial_b_MHz": {"HSE06": -26.2, "DD-PBE0": -26.4, "r²SCAN": -24.5, "PBEsol": -25.1}, "principal_values_in_HSE06_MHz": [74.3, 74.3, -4.21], "axis_of_b_in_HSE06": "0.00 0.00 1.00"}, {"nucleus": "¹⁷O", "count": 2, "place_Å": "0.00 0.00 -2.28", "from_the_nearest_atom_with_the_most_spin_Å": 2.28, "neighbours": "5 Mg at 1.98 to 2.09 Å and 1 Rh at 2.28 Å", "spin_on_each_atom": {"HSE06": 0.091, "DD-PBE0": 0.088, "r²SCAN": 0.096, "PBEsol": 0.106}, "spin_in_its_sphere_in_HSE06": {"s": 0.009, "p": 0.073}, "isotropic_a_MHz": {"HSE06": -78.0, "DD-PBE0": -78.3, "r²SCAN": -85.2, "PBEsol": -80.0}, "core's_part_of_a_in_HSE06_MHz": 11.6, "axial_b_MHz": {"HSE06": -15.2, "DD-PBE0": -14.8, "r²SCAN": -15.9, "PBEsol": -16.5}, "principal_values_in_HSE06_MHz": [-108, -62.9, -62.9], "axis_of_b_in_HSE06": "0.00 0.00 1.00", "quadrupole_coupling_eQVzz/h_MHz": {"HSE06": -1.09, "DD-PBE0": -1.0, "r²SCAN": -1.09, "PBEsol": -1.42}, "η_in_HSE06": 0.0}, {"nucleus": "¹⁷O", "count": 4, "place_Å": "2.12 0.00 0.00", "from_the_nearest_atom_with_the_most_spin_Å": 2.12, "neighbours": "5 Mg at 2.09 to 2.13 Å and 1 Rh at 2.12 Å", "spin_on_each_atom": {"HSE06": 0.005, "DD-PBE0": 0.005, "r²SCAN": 0.003, "PBEsol": 0.009}, "spin_in_its_sphere_in_HSE06": {"s": 0.001, "p": 0.004}, "isotropic_a_MHz": {"HSE06": -10.2, "DD-PBE0": -9.91, "r²SCAN": -10.6, "PBEsol": -10.6}, "core's_part_of_a_in_HSE06_MHz": 0.49, "axial_b_MHz": {"HSE06": -1.82, "DD-PBE0": -1.74, "r²SCAN": -1.4, "PBEsol": -2.17}, "principal_values_in_HSE06_MHz": [-13.8, -8.35, -8.34], "axis_of_b_in_HSE06": "1.00 0.00 0.00", "quadrupole_coupling_eQVzz/h_MHz": {"HSE06": -3.64, "DD-PBE0": -3.53, "r²SCAN": -3.71, "PBEsol": -3.9}, "η_in_HSE06": 0.01}, {"nucleus": "²⁵Mg", "count": 2, "place_Å": "0.00 0.00 -4.26", "from_the_nearest_atom_with_the_most_spin_Å": 4.26, "neighbours": "6 O at 1.98 to 2.12 Å", "spin_on_each_atom": {"HSE06": 0.008, "DD-PBE0": 0.007, "r²SCAN": 0.008, "PBEsol": 0.01}, "spin_in_its_sphere_in_HSE06": {"s": 0.002, "p": 0.002, "d": 0.001}, "isotropic_a_MHz": {"HSE06": -4.79, "DD-PBE0": -4.38, "r²SCAN": -5.21, "PBEsol": -6.67}, "axial_b_MHz": {"HSE06": -0.43, "DD-PBE0": -0.41, "r²SCAN": -0.47, "PBEsol": -0.49}, "principal_values_in_HSE06_MHz": [-5.66, -4.36, -4.36], "axis_of_b_in_HSE06": "0.00 0.00 1.00", "quadrupole_coupling_eQVzz/h_MHz": {"HSE06": -6.69, "DD-PBE0": -6.72, "r²SCAN": -6.86, "PBEsol": -6.12}, "η_in_HSE06": 0.0}, {"nucleus": "²⁵Mg", "count": 4, "place_Å": "4.22 0.00 0.00", "from_the_nearest_atom_with_the_most_spin_Å": 4.22, "neighbours": "6 O at 2.09 to 2.10 Å", "spin_on_each_atom": {"HSE06": 0.001, "DD-PBE0": 0.001, "r²SCAN": 0.001, "PBEsol": 0.001}, "isotropic_a_MHz": {"HSE06": -0.73, "DD-PBE0": -0.68, "r²SCAN": -0.77, "PBEsol": -0.94}, "axial_b_MHz": {"HSE06": -0.1, "DD-PBE0": -0.09, "r²SCAN": -0.1, "PBEsol": -0.1}, "principal_values_in_HSE06_MHz": [-0.93, -0.64, -0.63], "axis_of_b_in_HSE06": "1.00 0.00 0.00", "quadrupole_coupling_eQVzz/h_MHz": {"HSE06": 1.14, "DD-PBE0": 1.08, "r²SCAN": 1.25, "PBEsol": 1.34}, "η_in_HSE06": 0.14}, {"nucleus": "²⁵Mg", "count": 8, "place_Å": "2.08 0.00 -2.13", "from_the_nearest_atom_with_the_most_spin_Å": 2.98, "neighbours": "6 O at 2.09 to 2.13 Å", "spin_on_each_atom": {"HSE06": -0.002, "DD-PBE0": -0.002, "r²SCAN": -0.001, "PBEsol": -0.001}, "isotropic_a_MHz": {"HSE06": 0.46, "DD-PBE0": 0.47, "r²SCAN": 0.45, "PBEsol": 0.45}, "axial_b_MHz": {"HSE06": -0.14, "DD-PBE0": -0.14, "r²SCAN": -0.14, "PBEsol": -0.14}, "principal_values_in_HSE06_MHz": [0.63, 0.58, 0.18], "axis_of_b_in_HSE06": "0.77 0.00 -0.64", "quadrupole_coupling_eQVzz/h_MHz": {"HSE06": 1.82, "DD-PBE0": 1.84, "r²SCAN": 1.87, "PBEsol": 1.67}, "η_in_HSE06": 0.02}], "agreement_between_methods": {"about": "Each is against HSE06. The overlap is 1 − Σ|s − s′|/Σ(|s| + |s′|) over all atoms, and is 1 where their spins are the same. The counts and the mean are over the shells above that have a principal value of 5 MHz or more in HSE06, and the mean is of the changes' sizes, in the principal value whose axis lies nearest to that of HSE06's largest.", "DD-PBE0": {"overlap_of_the_atoms'_spins": 0.99, "shells_with_the_same_sign_of_a": "4 of 4", "same_strongest_shell": true, "mean_change_in_the_largest_principal_value_percent": 6}, "r²SCAN": {"overlap_of_the_atoms'_spins": 0.99, "shells_with_the_same_sign_of_a": "4 of 4", "same_strongest_shell": true, "mean_change_in_the_largest_principal_value_percent": 9}, "PBEsol": {"overlap_of_the_atoms'_spins": 0.94, "shells_with_the_same_sign_of_a": "4 of 4", "same_strongest_shell": true, "mean_change_in_the_largest_principal_value_percent": 20}}, "host_crystal": {"space_group": "Fm-3m", "primitive_cell_Å": ["2.1019 -2.1019 0.0000", "-2.1019 0.0000 -2.1019", "2.1019 2.1019 0.0000"], "supercell_matrix": [[1, 4, 5], [-1, -2, 3], [3, -2, -1]], "nearest_image_Å": 12.6}, "run_times": ["a rough start in PBEsol or PBEsol+U, an HSE06 relaxation, and the couplings in HSE06 and then in the three other methods, in VASP (160 atoms): 3,738 s on 16 vCPUs (AMD EPYC)."]}